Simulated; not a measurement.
{"formula": "C28H20Cl6FeN4", "space_group": "P-1", "property": "effective masses", "method": {"name": "r²SCAN+rVV10 without spin–orbit coupling or phonons, as the bare bands' conductivity masses, averaged over each edge's carriers at 300 K", "program": "The DFT code and BoltzTraP2 26.3.1"}, "notes": ["A carrier's mass is the harmonic mean over directions.", "The distance to the next band is the least at one k-point, among the states within 0.1 eV of the edge.", "A density-of-states mass gives the effective density of states at 300 K, and can lie under the conductivity mass where a band isn't parabolic.", "Values are capped at 50 mₑ. A heavier mass is only rough, and the interpolation's noise can make it far too light.", "Coordinates of k are in the reciprocal axes of the conventional cell."], "caution": "The crystal's structure or ground state is in some doubt; see the notes after the results.", "structure": {"cell": {"a": 6.2, "b": 8.179, "c": 13.133, "alpha": 83.07, "beta": 85.06, "gamma": 89.95}, "sites": [["N", "2i", 0.0706, 0.6213, 0.8436], ["N", "2i", 0.1464, 0.4919, 0.6997], ["H", "2i", 0.0258, 0.9315, 0.2125], ["H", "2i", 0.1776, 0.7009, 0.4423], ["H", "2i", 0.2052, 0.3738, 0.5718], ["H", "2i", 0.2492, 0.2464, 0.8775], ["H", "2i", 0.3242, 0.7461, 0.719], ["H", "2i", 0.3446, 0.8257, 0.9184], ["H", "2i", 0.3988, 0.3341, 0.0136], ["H", "2i", 0.3951, 0.9761, 0.0881], ["H", "2i", 0.4641, 0.611, 0.3129], ["H", "2i", 0.4535, 0.5273, 0.8489], ["Fe", "1a", 0, 0, 0], ["C", "2i", 0.0055, 0.4616, 0.229], ["C", "2i", 0.0199, 0.7525, 0.9956], ["C", "2i", 0.0596, 0.8826, 0.1401], ["C", "2i", 0.0683, 0.3353, 0.082], ["C", "2i", 0.0799, 0.4094, 0.6279], ["C", "2i", 0.0867, 0.2104, 0.9084], ["C", "2i", 0.1372, 0.6328, 0.3807], ["C", "2i", 0.2294, 0.4986, 0.2309], ["C", "2i", 0.231, 0.8263, 0.9853], ["C", "2i", 0.2557, 0.9054, 0.0743], ["C", "2i", 0.293, 0.3711, 0.0764], ["C", "2i", 0.2931, 0.5852, 0.3098], ["C", "2i", 0.3549, 0.8491, 0.6588], ["C", "2i", 0.3738, 0.4494, 0.1514], ["Cl", "2i", 0.1024, 0.9092, 0.613], ["Cl", "2i", 0.4674, 0.2165, 0.4407], ["Cl", "2i", 0.475, 0.0128, 0.7122]], "relaxed_in": "r²SCAN+rVV10", "starting_structure": "a measured one from the Crystallography Open Database"}, "values": {"electron_mass_mₑ": 3.3, "electron_masses_by_direction_mₑ": {"at 5° from [011]": 1.2, "at 28° from [11−1]": 20, "at 24° from a": 40}, "electron_density_of_states_mass_mₑ": 8.4, "effective_density_of_conduction_states_at_300_K_per_cm3": 6.1e+20, "conduction_bottom_at": "near k = (0.13, 0.23, −0.2)", "distance_to_the_next_conduction_band_eV": 0.09, "hole_mass_mₑ": "over 50", "hole_masses_by_direction_mₑ": {"at 20° from [011]": "over 50", "at 8° from the normal to the bc plane": "over 50", "at 9° from [01−1]": "over 50"}, "hole_density_of_states_mass_mₑ": 20, "effective_density_of_valence_states_at_300_K_per_cm3": 2.3e+21, "valence_top_at": "zone-boundary point k = (0, 0, 0.5)", "distance_to_the_next_valence_band_eV": 0.01}, "ground_state": {"method": "r²SCAN+rVV10", "program": "dft", "energy_above_hull_meV_per_atom": 345, "magnetic_order": "none"}, "notes_on_the_results": {"notes": ["Holes, whose edge lies at the zone-boundary point k = (0, 0, 0.5): 74 mₑ at 20° from [011], 100 at 8° from the normal to the bc plane and 320 at 9° from [01−1], with a harmonic mean of 110. Their density-of-states mass, with all bands and valleys, is 20.1 mₑ. At the edge's own wavevector, the next band lies 0.03 eV lower. Among the states within 0.1 eV of the edge, that vertical distance falls to about 0.01 eV.", "The remaining notes are on the crystal's structure and ground state.", "In our tests on crystals of molecules, so narrow a gap in r²SCAN+rVV10 was typically 40 to 50% narrower than HSE06's."], "on_the_method": {"known_error": "We have no test on crystals of molecules or on bands as narrow as its electrons' and holes', whose masses depend strongly on the functional, and whose real carriers often hop as small polarons."}}, "run_times": {"this_property": ["r²SCAN+rVV10 single point with band energies, 6 runs (59 atoms, 18 k-points): from 12 s (bands at 1 k-point) to 46 s (bands at 320 k-points) on 16 vCPUs, summing to 3.3 min.", "BoltzTraP2, band interpolation and Boltzmann transport (59 atoms, 5 bands, 569 irreducible k-points): 5 s on 4 vCPUs (Intel Xeon).", "Together these used 53 vCPU-minutes."]}}